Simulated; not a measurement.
{"formula": "FeSn", "space_group": "P6/mmm", "property": "electric field gradients and quadrupole couplings", "method": {"name": "r²SCAN", "program": "dft", "known_error": "In our tests on 74 crystals, none a known magnet or with a U, 83 quadrupole couplings lay typically 10% from the measured ones, but small ones can be far off, and in four salts with nearly degenerate d orbitals Fe's Mössbauer splittings were mostly 1.6 to 3 times too large."}, "notes": ["The gradients are for atoms at rest. Vzz is the tensor's principal value of largest size. A site's number counts its element's sites in the structure's order.", "Spin–orbit coupling is left out, which can move the gradients at and beside Sn. In our tests it moved some heavy elements' by next to nothing, and Bi's in Bi₂Se₃ by over half.", "The gradients are those of the magnetic state, whose order, uneven filling of the orbitals or slight distortion can give a site a gradient or an asymmetry that the structure's symmetry forbids. Where it makes a site's atoms differ, the largest is given.", "The remaining notes are on the crystal's structure and ground state.", "r²SCAN puts the magnetic metals Cr, Fe and Co too low in energy beside many of their compounds, so one that has been made can seem unstable, most of all where that element is among its competing phases. r²SCAN puts grey tin, the reference for Sn, about 0.1 eV per atom too far below white tin, the metal (against the real difference in Mehl et al., arXiv:2010.07168). So a metal's formation energy can be about 0.1 eV too high for each Sn atom, as our fit to measured intermetallics also finds, with a wide scatter. That changes its energy above the hull only where elemental Sn is a competing phase.", "r²SCAN can give a metal moments that are too large, or that the real one lacks, and can choose the wrong order."], "caution": "Some of these results are doubtful; see the notes after them.", "structure": {"cell": {"a": 5.31, "c": 4.515}, "sites": [["Fe", "3f", 0.5, 0, 0], ["Sn", "1a", 0, 0, 0], ["Sn", "2d", "1/3", "2/3", 0.5]], "relaxed_in": "r²SCAN", "starting_structure": "a measured one from the Crystallography Open Database"}, "values": {"sites": {"Fe": {"Vzz_1e21_V_per_m2": -3.99, "asymmetry": 0.61, "Vzz_axis": "at right angles to c"}, "Sn1": {"Vzz_1e21_V_per_m2": 40.9, "asymmetry": 0.0}, "Sn2": {"Vzz_1e21_V_per_m2": -21.2, "asymmetry": 0.0}}}, "ground_state": {"method": "r²SCAN", "program": "dft", "energy_above_hull_meV_per_atom": 69, "magnetic_order": "ferromagnetic"}, "notes_on_the_results": {"notes": ["By Löwdin's projections, Fe's d orbitals hold 6.83 electrons, and dxy + dx²−y² − (dxz + dyz)/2 − dz² is −0.03, with z along the axis of Vzz. These counts move charge from anions to cations, so they compare only between sites with like neighbours, and to about 0.03 electron. A positive imbalance makes Vzz more positive, but uneven p orbitals, which aren't counted, often outweigh it.", "At Sn1 and Sn2, a coarser mesh of k-points may change the gradient by up to a quarter, or by 0.04 × 10²¹ V/m² where it is small."]}, "run_times": {"this_property": ["r²SCAN single point with electric field gradients (6 atoms, 4,608 k-points, spin-polarised): 66 s on 16 vCPUs (AMD EPYC).", "r²SCAN single point with electric field gradients (6 atoms, 2,016 k-points, spin-polarised): 1.9 min on 4 vCPUs (Intel Xeon).", "r²SCAN single point (6 atoms, 1,200 k-points, spin-polarised): 76 s on 4 vCPUs (Intel Xeon).", "Together these used 30 vCPU-minutes."]}}